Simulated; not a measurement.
{"material": "amorphous Ta₀.₆La₀.₄O₁.₈N₀.₂ on Si", "family": "amorphous insulators on silicon, germanium and other cubic channels", "design": {"channel": "Si", "host": "Ta", "guest": "La", "share": 0.4, "nitrogen": 0.1}, "what": "one periodic stack of amorphous Ta₀.₆La₀.₄O₁.₈N₀.₂ and Si(001), with two interfaces", "formula": "La14Ta21N9O76Si88", "method": "A stack is periodic, with two abrupt interfaces on Si(001), and has no native oxide, interlayer, hydrogen or fixed charge. The insulator has just enough extra anions to take the electrons of the faces' cut bonds. The insulator was melted and quenched between the faces by the learned potential PET-MAD, with every mass set to 25 u, under restraints that keep the channel whole, its back bonds free of anions, the anions apart and the film unpolarised. Then r²SCAN relaxed it for up to about eight steps at one k-point, with the channel's inner planes held, and lined up the two sides by the potentials at their atoms. The insulator's edges are medians over 6 cells of the glass alone, which PET-MAD quenched and r²SCAN relaxed. They are from PBE0 with 1/ε∞ of exact exchange, in one snapshot of PET-MAD's zero-point and 300 K vibrations. The channel's edges are HSE06's at r²SCAN's lattice, with the valence edge raised as spin–orbit coupling raises r²SCAN's. The code is our DFT code, but for the channel's lattice and spin–orbit shift and the glass's ε∞, which are VASP's.", "check_against_measurements": {"summary": "This method failed its check, against internal photoemission from one group on 12 channels and photoemission from seven groups on silicon. Between channels, a change in the insulator's conduction edge over the channel's valence edge was 0.68 eV off (root mean square), where 0.5 was allowed and predicting no change gives 0.70. A change of insulator was 0.69 eV off for electrons, against 0.64, and 0.87 for holes, against 0.92. Without silica, both were about twice as far off as predicting no change. Against internal photoemission, the conduction edges of insulators other than silica lay 0.5 eV too low on silicon, on average, and 0.5 eV too high on germanium. Barriers for holes were 0.7 eV too high on average, and Al₂O₃'s and HfO₂'s on silicon 0.9 to 2.3 eV too high. Nine of the alloy channels weren't compared, SiGe among them. The channel's gap, which the barrier for electrons subtracts, is unchecked, as are the density, the permittivity and the bonds.", "properties": {}}, "caveats": ["The potential feels no long-range field, and it sets where the ions near the interface end up, and so the interface's dipole. Melting eight pairs again in r²SCAN moved their mean barriers by up to 0.7 eV, and the standard errors leave that out.", "A stack has a gap if r²SCAN gives it over 0.3 eV at its one k-point. The others are averaged in, and the mean is unsound if they are the majority.", "By our own rule, a cell is partly crystallised if its cations' strongest Bragg peak is over half a perfect crystal's. Glassy ones have 0.15 to 0.4 of it, and some lie between.", "The hybrid's gaps of these glasses can miss those of real films by about 2 eV either way. Silica's is 9.9 eV against a measured 8.9 (Afanas'ev and Stesmans, 2000)."], "against_photoemission": "This very pair wasn't compared. In the check's Ta₂O₅ on Si, the barrier for holes is 0.53 eV above one group's measured value. Nitrogen moves the valence edge, and this design may miss by another amount.", "this_stack": {"electron_barrier_ev": 1.187, "hole_barrier_ev": 2.704, "r2scan_gap_at_one_k_point_ev": 1.248}, "mean_of_all_stacks": {"electron_barrier_ev": 1.221, "hole_barrier_ev": 2.673, "percent_with_a_gap": 100.0}, "partly_crystallised": false, "strongest_bragg_peak_of_the_cations": 0.272, "mean_atom_of_the_channel_faces": {"bonds_to_insulator_anions": 2.0, "bonds_to_insulator_cations": 0.0, "bonds_along_the_face": 0.0, "share_with_under_four_bonds": 0.0}, "largest_force_left_ev_angstrom": 0.061, "quench_ps": 13.8, "structure_from_learned_potential": {"lattice_angstrom": [[10.88, 0.0, 0.0], [0.0, 10.88, 0.0], [0.0, 0.0, 31.079]], "sites_fractional": [["Si", 0.0023, 0.0217, 0.4435], ["Si", 0.2197, 0.2172, 0.4363], ["Si", 0.0158, 0.5249, 0.4362], ["Si", 0.2311, 0.7229, 0.4431], ["Si", 0.5263, 0.0161, 0.4319], ["Si", 0.7366, 0.2175, 0.4303], ["Si", 0.5241, 0.5145, 0.4431], ["Si", 0.7263, 0.7312, 0.439], ["Si", 0.1216, 0.3726, 0.3955], ["Si", 0.3696, 0.1184, 0.3934], ["Si", 0.121, 0.8729, 0.4011], ["Si", 0.3756, 0.6189, 0.3981], ["Si", 0.6276, 0.3765, 0.3958], ["Si", 0.8783, 0.1138, 0.3897], ["Si", 0.6261, 0.8678, 0.3915], ["Si", 0.8697, 0.6271, 0.3945], ["Si", 0.9991, 0.2504, 0.3497], ["Si", 0.2442, 0.9922, 0.3515], ["Si", 0.999, 0.7538, 0.3523], ["Si", 0.2509, 0.4974, 0.3518], ["Si", 0.4967, 0.2517, 0.3515], ["Si", 0.7489, 0.9934, 0.3481], ["Si", 0.4942, 0.7449, 0.3508], ["Si", 0.75, 0.4987, 0.3503], ["Si", 0.125, 0.125, 0.3063], ["Si", 0.375, 0.375, 0.3063], ["Si", 0.125, 0.625, 0.3063], ["Si", 0.375, 0.875, 0.3063], ["Si", 0.625, 0.125, 0.3063], ["Si", 0.875, 0.375, 0.3063], ["Si", 0.625, 0.625, 0.3063], ["Si", 0.875, 0.875, 0.3063], ["Si", 0.0, 0.0, 0.2625], ["Si", 0.25, 0.25, 0.2625], ["Si", 0.0, 0.5, 0.2625], ["Si", 0.25, 0.75, 0.2625], ["Si", 0.5, 0.0, 0.2625], ["Si", 0.75, 0.25, 0.2625], ["Si", 0.5, 0.5, 0.2625], ["Si", 0.75, 0.75, 0.2625], ["Si", 0.125, 0.375, 0.2188], ["Si", 0.375, 0.125, 0.2188], ["Si", 0.125, 0.875, 0.2188], ["Si", 0.375, 0.625, 0.2188], ["Si", 0.625, 0.375, 0.2188], ["Si", 0.875, 0.125, 0.2188], ["Si", 0.625, 0.875, 0.2188], ["Si", 0.875, 0.625, 0.2188], ["Si", 0.0, 0.25, 0.175], ["Si", 0.25, 0.0, 0.175], ["Si", 0.0, 0.75, 0.175], ["Si", 0.25, 0.5, 0.175], ["Si", 0.5, 0.25, 0.175], ["Si", 0.75, 0.0, 0.175], ["Si", 0.5, 0.75, 0.175], ["Si", 0.75, 0.5, 0.175], ["Si", 0.125, 0.125, 0.1313], ["Si", 0.375, 0.375, 0.1313], ["Si", 0.125, 0.625, 0.1313], ["Si", 0.375, 0.875, 0.1313], ["Si", 0.625, 0.125, 0.1313], ["Si", 0.875, 0.375, 0.1313], ["Si", 0.625, 0.625, 0.1313], ["Si", 0.875, 0.875, 0.1313], ["Si", 0.0006, 0.9989, 0.0844], ["Si", 0.2532, 0.2462, 0.0856], ["Si", 0.9971, 0.5032, 0.0871], ["Si", 0.2403, 0.759, 0.089], ["Si", 0.5004, 0.0006, 0.0844], ["Si", 0.7509, 0.2503, 0.0901], ["Si", 0.4972, 0.5025, 0.0878], ["Si", 0.7477, 0.7539, 0.0849], ["Si", 0.1281, 0.3784, 0.0451], ["Si", 0.3737, 0.1223, 0.0374], ["Si", 0.122, 0.8698, 0.0375], ["Si", 0.3692, 0.638, 0.0489], ["Si", 0.6234, 0.3693, 0.0472], ["Si", 0.8725, 0.1326, 0.0443], ["Si", 0.6291, 0.8798, 0.0378], ["Si", 0.8695, 0.626, 0.0408], ["Si", 0.9792, 0.2811, 0.0027], ["Si", 0.269, 0.9723, 0.9927], ["Si", 0.0181, 0.7132, 0.9933], ["Si", 0.2374, 0.5259, 0.0052], ["Si", 0.529, 0.233, 0.9984], ["Si", 0.7401, 0.0325, 0.9957], ["Si", 0.4743, 0.7665, 0.0006], ["Si", 0.7543, 0.4772, 0.0017], ["N", 0.479, 0.8419, 0.5669], ["Ta", 0.8447, 0.8841, 0.5321], ["O", 0.8076, 0.8358, 0.8779], ["O", 0.2573, 0.9284, 0.7904], ["O", 0.1855, 0.7233, 0.6582], ["O", 0.1185, 0.8325, 0.7312], ["O", 0.2564, 0.2231, 0.7871], ["O", 0.8516, 0.968, 0.5919], ["N", 0.6714, 0.8462, 0.6425], ["O", 0.8206, 0.2501, 0.4737], ["O", 0.9994, 0.8249, 0.5443], ["O", 0.9806, 0.7627, 0.8156], ["O", 0.7776, 0.0958, 0.6599], ["La", 0.9681, 0.4419, 0.9143], ["O", 0.1896, 0.4, 0.8906], ["Ta", 0.9781, 0.2838, 0.7557], ["O", 0.6258, 0.3964, 0.7205], ["O", 0.5935, 0.2825, 0.6458], ["Ta", 0.3141, 0.6186, 0.6391], ["O", 0.2896, 0.2671, 0.4794], ["O", 0.4058, 0.0653, 0.83], ["Ta", 0.1802, 0.2918, 0.8403], ["O", 0.9018, 0.0847, 0.8334], ["O", 0.2681, 0.6902, 0.8243], ["Ta", 0.9555, 0.7568, 0.8813], ["Ta", 0.8433, 0.9402, 0.6543], ["Ta", 0.9174, 0.3358, 0.5132], ["O", 0.7465, 0.7436, 0.5623], ["O", 0.0721, 0.8886, 0.8817], ["O", 0.6792, 0.5, 0.9559], ["O", 0.106, 0.1305, 0.454], ["La", 0.6365, 0.1653, 0.7158], ["La", 0.9405, 0.944, 0.7773], ["O", 0.8955, 0.7183, 0.6423], ["La", 0.0278, 0.5639, 0.802], ["O", 0.8752, 0.3909, 0.987], ["O", 0.865, 0.2726, 0.8878], ["Ta", 0.4965, 0.4976, 0.9446], ["O", 0.3808, 0.872, 0.9808], ["La", 0.5335, 0.6401, 0.5417], ["N", 0.0195, 0.3252, 0.8159], ["Ta", 0.8009, 0.2269, 0.8335], ["O", 0.2989, 0.9318, 0.6312], ["La", 0.6671, 0.6929, 0.8516], ["O", 0.6622, 0.6103, 0.7798], ["O", 0.8103, 0.3466, 0.5565], ["O", 0.7859, 0.7937, 0.4809], ["Ta", 0.7311, 0.4493, 0.7675], ["O", 0.0328, 0.2488, 0.9557], ["Ta", 0.1759, 0.9078, 0.6782], ["O", 0.3331, 0.6343, 0.5801], ["Ta", 0.5641, 0.9891, 0.825], ["O", 0.4415, 0.7326, 0.6538], ["O", 0.6863, 0.998, 0.5352], ["Ta", 0.1726, 0.3508, 0.5913], ["O", 0.1445, 0.4972, 0.6223], ["O", 0.3609, 0.4815, 0.6714], ["O", 0.4568, 0.5173, 0.8872], ["O", 0.2109, 0.01, 0.9471], ["La", 0.3725, 0.1635, 0.65], ["O", 0.8285, 0.0036, 0.9561], ["O", 0.5144, 0.0608, 0.5992], ["O", 0.3304, 0.4903, 0.9655], ["Ta", 0.2527, 0.7591, 0.7682], ["La", 0.7096, 0.1585, 0.5872], ["N", 0.3364, 0.3479, 0.573], ["La", 0.9958, 0.548, 0.6808], ["O", 0.1707, 0.2281, 0.6302], ["O", 0.5081, 0.0023, 0.6777], ["O", 0.1205, 0.602, 0.9835], ["O", 0.1227, 0.6186, 0.452], ["O", 0.4864, 0.953, 0.4766], ["Ta", 0.4118, 0.3151, 0.5185], ["O", 0.0975, 0.3686, 0.7194], ["O", 0.175, 0.6063, 0.7469], ["Ta", 0.7358, 0.692, 0.6215], ["O", 0.0661, 0.304, 0.5432], ["Ta", 0.2668, 0.5735, 0.8736], ["O", 0.5153, 0.0139, 0.7627], ["O", 0.6283, 0.1292, 0.9824], ["O", 0.7271, 0.4002, 0.8268], ["O", 0.8294, 0.4177, 0.6523], ["O", 0.8614, 0.5981, 0.8692], ["La", 0.2227, 0.8419, 0.5537], ["O", 0.5161, 0.8683, 0.8641], ["O", 0.5009, 0.3228, 0.957], ["O", 0.6922, 0.6136, 0.6834], ["La", 0.3034, 0.4118, 0.7419], ["O", 0.9488, 0.4792, 0.4822], ["La", 0.2863, 0.9219, 0.88], ["O", 0.5293, 0.1948, 0.5288], ["O", 0.1699, 0.1432, 0.8681], ["O", 0.4195, 0.2162, 0.7258], ["O", 0.9644, 0.7334, 0.945], ["O", 0.0912, 0.6045, 0.8769], ["Ta", 0.3414, 0.0794, 0.7635], ["O", 0.4022, 0.745, 0.7437], ["O", 0.3213, 0.0229, 0.5392], ["O", 0.9277, 0.9956, 0.4878], ["Ta", 0.494, 0.8922, 0.6297], ["O", 0.5124, 0.6683, 0.9627], ["N", 0.4813, 0.4578, 0.4922], ["Ta", 0.664, 0.4462, 0.6564], ["O", 0.284, 0.7645, 0.489], ["O", 0.0169, 0.1224, 0.7455], ["La", 0.9858, 0.0751, 0.912], ["O", 0.8162, 0.8961, 0.7144], ["O", 0.6199, 0.6314, 0.4576], ["La", 0.6202, 0.7795, 0.7278], ["O", 0.6567, 0.1295, 0.8419], ["N", 0.6289, 0.5465, 0.6056], ["O", 0.0235, 0.9608, 0.6585], ["N", 0.2594, 0.0327, 0.7104], ["N", 0.7978, 0.2496, 0.7663], ["O", 0.677, 0.8699, 0.7985], ["N", 0.8919, 0.4815, 0.7484], ["Ta", 0.4926, 0.9965, 0.5367], ["O", 0.2634, 0.4524, 0.8172], ["O", 0.6263, 0.1242, 0.4437], ["O", 0.2992, 0.7066, 0.9062]]}, "structure_after_r2scan": {"lattice_angstrom": [[10.88, 0.0, 0.0], [0.0, 10.88, 0.0], [0.0, 0.0, 31.079]], "sites_fractional": [["Si", 0.0071, 0.0226, 0.4419], ["Si", 0.2222, 0.2189, 0.4359], ["Si", 0.0159, 0.5295, 0.4363], ["Si", 0.2328, 0.7246, 0.4422], ["Si", 0.5304, 0.0188, 0.4312], ["Si", 0.7419, 0.2189, 0.4312], ["Si", 0.5267, 0.517, 0.4426], ["Si", 0.7295, 0.7331, 0.4383], ["Si", 0.121, 0.3737, 0.3963], ["Si", 0.3724, 0.1211, 0.3934], ["Si", 0.1232, 0.8734, 0.4005], ["Si", 0.3774, 0.6202, 0.3981], ["Si", 0.6309, 0.3773, 0.3966], ["Si", 0.8807, 0.1155, 0.3895], ["Si", 0.6279, 0.8694, 0.3912], ["Si", 0.8717, 0.6293, 0.3936], ["Si", 0.0005, 0.2517, 0.3494], ["Si", 0.246, 0.9941, 0.3513], ["Si", 0.001, 0.7551, 0.3515], ["Si", 0.2513, 0.4983, 0.3519], ["Si", 0.4994, 0.2532, 0.3515], ["Si", 0.7505, 0.995, 0.3479], ["Si", 0.4955, 0.7458, 0.3505], ["Si", 0.7511, 0.4994, 0.3502], ["Si", 0.125, 0.125, 0.3063], ["Si", 0.375, 0.375, 0.3063], ["Si", 0.125, 0.625, 0.3063], ["Si", 0.375, 0.875, 0.3063], ["Si", 0.625, 0.125, 0.3063], ["Si", 0.875, 0.375, 0.3063], ["Si", 0.625, 0.625, 0.3063], ["Si", 0.875, 0.875, 0.3063], ["Si", 0.0, 0.0, 0.2625], ["Si", 0.25, 0.25, 0.2625], ["Si", 0.0, 0.5, 0.2625], ["Si", 0.25, 0.75, 0.2625], ["Si", 0.5, 0.0, 0.2625], ["Si", 0.75, 0.25, 0.2625], ["Si", 0.5, 0.5, 0.2625], ["Si", 0.75, 0.75, 0.2625], ["Si", 0.125, 0.375, 0.2188], ["Si", 0.375, 0.125, 0.2188], ["Si", 0.125, 0.875, 0.2188], ["Si", 0.375, 0.625, 0.2188], ["Si", 0.625, 0.375, 0.2188], ["Si", 0.875, 0.125, 0.2188], ["Si", 0.625, 0.875, 0.2188], ["Si", 0.875, 0.625, 0.2188], ["Si", 0.0, 0.25, 0.175], ["Si", 0.25, 0.0, 0.175], ["Si", 0.0, 0.75, 0.175], ["Si", 0.25, 0.5, 0.175], ["Si", 0.5, 0.25, 0.175], ["Si", 0.75, 0.0, 0.175], ["Si", 0.5, 0.75, 0.175], ["Si", 0.75, 0.5, 0.175], ["Si", 0.125, 0.125, 0.1313], ["Si", 0.375, 0.375, 0.1313], ["Si", 0.125, 0.625, 0.1313], ["Si", 0.375, 0.875, 0.1313], ["Si", 0.625, 0.125, 0.1313], ["Si", 0.875, 0.375, 0.1313], ["Si", 0.625, 0.625, 0.1313], ["Si", 0.875, 0.875, 0.1313], ["Si", 0.0012, 0.9986, 0.085], ["Si", 0.2537, 0.2455, 0.0859], ["Si", 0.9976, 0.5028, 0.0871], ["Si", 0.2407, 0.7587, 0.0894], ["Si", 0.5013, 0.9995, 0.0845], ["Si", 0.752, 0.2494, 0.0905], ["Si", 0.4978, 0.5017, 0.0884], ["Si", 0.7485, 0.7534, 0.0852], ["Si", 0.1288, 0.377, 0.0453], ["Si", 0.3742, 0.1216, 0.0379], ["Si", 0.1229, 0.8708, 0.0378], ["Si", 0.3701, 0.6367, 0.05], ["Si", 0.6236, 0.3689, 0.048], ["Si", 0.8737, 0.1313, 0.0449], ["Si", 0.6305, 0.8786, 0.0379], ["Si", 0.8696, 0.6255, 0.0406], ["Si", 0.9797, 0.279, 0.0035], ["Si", 0.2722, 0.9709, 0.9934], ["Si", 0.0207, 0.7146, 0.9949], ["Si", 0.2383, 0.526, 0.0062], ["Si", 0.53, 0.2317, 0.9999], ["Si", 0.7417, 0.0328, 0.9965], ["Si", 0.4753, 0.7635, 0.0019], ["Si", 0.755, 0.4743, 0.0022], ["N", 0.4865, 0.8478, 0.5662], ["Ta", 0.851, 0.8873, 0.5309], ["O", 0.8236, 0.8449, 0.8775], ["O", 0.2698, 0.9319, 0.7898], ["O", 0.1938, 0.7313, 0.6576], ["O", 0.1256, 0.8383, 0.7302], ["O", 0.2643, 0.2255, 0.7864], ["O", 0.8605, 0.9754, 0.59], ["N", 0.6784, 0.8526, 0.6406], ["O", 0.8277, 0.2505, 0.4746], ["O", 0.0062, 0.8295, 0.5435], ["O", 0.9899, 0.7618, 0.8158], ["O", 0.7864, 0.1016, 0.6578], ["La", 0.9759, 0.4441, 0.9156], ["O", 0.1926, 0.3995, 0.8895], ["Ta", 0.987, 0.2841, 0.7545], ["O", 0.6363, 0.4051, 0.7189], ["O", 0.6089, 0.2902, 0.6439], ["Ta", 0.3222, 0.6247, 0.6385], ["O", 0.2907, 0.2717, 0.4791], ["O", 0.4176, 0.0736, 0.8288], ["Ta", 0.1861, 0.2906, 0.8396], ["O", 0.9079, 0.0882, 0.8335], ["O", 0.2682, 0.6893, 0.8223], ["Ta", 0.9681, 0.7592, 0.8824], ["Ta", 0.8536, 0.9446, 0.6526], ["Ta", 0.9143, 0.3495, 0.5134], ["O", 0.7588, 0.746, 0.562], ["O", 0.0843, 0.8906, 0.8814], ["O", 0.6792, 0.4957, 0.9567], ["O", 0.1128, 0.1278, 0.4537], ["La", 0.6476, 0.1713, 0.7133], ["La", 0.9387, 0.9434, 0.7787], ["O", 0.9053, 0.7397, 0.6432], ["La", 0.0417, 0.5635, 0.8027], ["O", 0.8761, 0.3885, 0.9876], ["O", 0.8723, 0.2774, 0.8879], ["Ta", 0.4967, 0.4941, 0.9451], ["O", 0.3824, 0.8689, 0.982], ["La", 0.5431, 0.644, 0.5409], ["N", 0.0241, 0.3226, 0.8152], ["Ta", 0.8134, 0.2352, 0.8326], ["O", 0.3062, 0.9402, 0.6304], ["La", 0.682, 0.7056, 0.8498], ["O", 0.6723, 0.6173, 0.7789], ["O", 0.8021, 0.3609, 0.5547], ["O", 0.7878, 0.7944, 0.4807], ["Ta", 0.743, 0.4569, 0.766], ["O", 0.0337, 0.2454, 0.9565], ["Ta", 0.1823, 0.9148, 0.6772], ["O", 0.3409, 0.6407, 0.5798], ["Ta", 0.5762, 0.999, 0.8234], ["O", 0.4473, 0.7418, 0.6544], ["O", 0.6922, 0.0014, 0.5344], ["Ta", 0.1763, 0.3573, 0.591], ["O", 0.156, 0.5041, 0.6232], ["O", 0.3713, 0.4896, 0.6717], ["O", 0.4551, 0.5109, 0.8876], ["O", 0.2178, 0.0102, 0.9472], ["La", 0.3779, 0.1676, 0.6487], ["O", 0.8288, 0.0051, 0.9563], ["O", 0.5205, 0.0665, 0.5983], ["O", 0.33, 0.4912, 0.966], ["Ta", 0.2584, 0.7641, 0.7672], ["La", 0.7165, 0.163, 0.5856], ["N", 0.3395, 0.3524, 0.5719], ["La", 0.0105, 0.5617, 0.6816], ["O", 0.1783, 0.2355, 0.6302], ["O", 0.519, 0.0087, 0.6766], ["O", 0.1218, 0.6024, 0.9844], ["O", 0.1252, 0.6202, 0.4523], ["O", 0.4913, 0.954, 0.4759], ["Ta", 0.415, 0.3181, 0.5175], ["O", 0.1067, 0.3714, 0.7191], ["O", 0.1782, 0.6101, 0.7447], ["Ta", 0.7463, 0.6996, 0.6217], ["O", 0.06, 0.3164, 0.5451], ["Ta", 0.2752, 0.5758, 0.8723], ["O", 0.5254, 0.0172, 0.7617], ["O", 0.6291, 0.1287, 0.9833], ["O", 0.7402, 0.4081, 0.8252], ["O", 0.8424, 0.4361, 0.6494], ["O", 0.8699, 0.6033, 0.8717], ["La", 0.2274, 0.849, 0.5522], ["O", 0.5301, 0.875, 0.8617], ["O", 0.4984, 0.32, 0.9584], ["O", 0.7061, 0.6233, 0.683], ["La", 0.3106, 0.4158, 0.7407], ["O", 0.9422, 0.4933, 0.4823], ["La", 0.2961, 0.9315, 0.8792], ["O", 0.5346, 0.1991, 0.5282], ["O", 0.1757, 0.1426, 0.8675], ["O", 0.4286, 0.2207, 0.7254], ["O", 0.9715, 0.7411, 0.9461], ["O", 0.1006, 0.6081, 0.8793], ["Ta", 0.3518, 0.0846, 0.7623], ["O", 0.4096, 0.7469, 0.7443], ["O", 0.3283, 0.031, 0.5381], ["O", 0.9316, 0.995, 0.4861], ["Ta", 0.5005, 0.8984, 0.6285], ["O", 0.5129, 0.6642, 0.9642], ["N", 0.4845, 0.4625, 0.4924], ["Ta", 0.6757, 0.4544, 0.6552], ["O", 0.2853, 0.768, 0.4882], ["O", 0.0243, 0.1224, 0.7471], ["La", 0.987, 0.0741, 0.9119], ["O", 0.8199, 0.9086, 0.7134], ["O", 0.6239, 0.6326, 0.4571], ["La", 0.6257, 0.788, 0.7262], ["O", 0.6667, 0.1403, 0.8408], ["N", 0.6326, 0.5584, 0.6063], ["O", 0.0317, 0.9729, 0.6578], ["N", 0.2697, 0.036, 0.7098], ["N", 0.8066, 0.2566, 0.7646], ["O", 0.6939, 0.8808, 0.7969], ["N", 0.9045, 0.4907, 0.7482], ["Ta", 0.4989, 0.0026, 0.5353], ["O", 0.2668, 0.4547, 0.8165], ["O", 0.6313, 0.1253, 0.4445], ["O", 0.3146, 0.712, 0.9023]]}, "definitions": "The barrier for holes is the channel's valence edge less the insulator's, and that for electrons is the insulator's conduction edge less the channel's. By our own rule, the glass's valence edge passes over one filled level for every 20 anions, which in oxides usually puts it 0.2 to 0.7 eV under the highest, and with nitrogen can put it further. Its conduction edge passes over up to as many empty levels that are spread over fewer than ten atoms.", "run_times": ["r²SCAN and HSE06 on the channel's crystal in our DFT code (8 atoms): 26 s on 16 vCPUs (Intel Xeon).", "melt, quench and vibrations of the glass with PET-MAD, 6 runs (96 atoms): 1,421 to 2,317 s each on 4 vCPUs (AMD EPYC).", "r²SCAN relaxation of the glass in our DFT code, 6 runs (96 atoms): 282 to 469 s each on 16 vCPUs (AMD EPYC, Intel Xeon).", "levels of the glass in our DFT code, once with HSE06 and twice with dielectric-dependent PBE0, 6 runs (96 atoms): 213 to 388 s each on 16 vCPUs (AMD EPYC).", "melt and quench of the insulator on the channel with PET-MAD, 10 runs (208 atoms): 756 to 1,163 s each on 16 vCPUs (AMD EPYC).", "r²SCAN relaxation of the stack in our DFT code, 10 runs (208 atoms): 144 to 258 s each on 16 vCPUs (AMD EPYC, Intel Xeon)."]}